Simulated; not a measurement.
{"formula": "Mn5GaSe8", "space_group": "F-43m", "property": "magnetic ground state among collinear orders", "method": {"name": "r²SCAN", "program": "dft", "known_error": "On metals of V to Ni other than oxides and halides in our tests, it told rightly whether a magnet has a net moment or is an antiferromagnet in 82 of 96, made strong magnets' net moments 14% too large on average, and gave moments to 13 of 22 that have no magnetic order."}, "notes": ["The moments are spins alone, and a site's is that within a sphere whose radius is about 0.4 of its atom's shortest bond.", "A label such as Mn1 counts that element's sites, in the structure's order.", "The polarisation is averaged over about 0.1 eV.", "Moments that are too large can reverse the polarisation's sign, as they do in iron.", "In our tests r²SCAN made most magnetic metals' net moments too large, a few by over half. A weak moment can be several times too large, and even a large one may not be real.", "Without a U, r²SCAN can turn an insulating sulfide or selenide with moments into a metal, as r²SCAN did GaV₄S₈ in our tests, though most such metals had no gap in HSE06 either.", "r²SCAN's large moments on Mn made several metals' volumes over 5% too large in our tests."], "caution": "Some of these results are doubtful; see the notes after them.", "values": {"magnetic_order": "ferrimagnetic", "kind_of_order_is_decided_in_this_method": true, "net_moment_μB_per_formula_unit": 11.99, "magnetisation_T": 0.45, "site_moments_μB": {"Mn1": -4.1, "Mn2": 4.02, "Ga": 0.06, "Se1": -0.07, "Se2": -0.06}, "spin_polarisation_at_fermi_level_percent": 98, "list_of_orders": [{"order": "the ground state's order (spins opposed in none of the Mn2–Mn2 pairs at 3.76 Å, none at 3.86 Å and all of the Mn1–Mn2 pairs at 4.46 Å)", "energy_meV_per_magnetic_atom": -4.2}, {"order": "parallel spins", "energy_meV_per_magnetic_atom": 0}, {"order": "spins opposed in half of the Mn2–Mn2 pairs at 3.76 Å, half at 3.86 Å and 1/4 of the Mn1–Mn2 pairs at 4.46 Å", "energy_meV_per_magnetic_atom": 30}]}, "structure": {"cell": {"a": 10.746}, "sites": [["Mn", "4a", 0, 0, 0], ["Mn", "16e", 0.6279, 0.6279, 0.6279], ["Ga", "4c", 0.25, 0.25, 0.25], ["Se", "16e", 0.3824, 0.3824, 0.3824], ["Se", "16e", 0.8667, 0.8667, 0.8667]], "relaxed_in": "r²SCAN", "starting_structure": "a calculated one from the Alexandria database"}, "ground_state": {"method": "r²SCAN", "program": "dft", "energy_above_hull_meV_per_atom": 32}, "notes_on_the_results": {"notes": ["By their coarse meshes of k-points, the list's energies can be several meV off.", "Spins are parallel out to 3.89 Å, and opposed in all of the Mn1–Mn2 pairs at 4.45 Å.", "This is the lowest state found from 11 collinear starts. The list's distances and energies, per Mn, are from rougher runs with fewer k-points, on the structure relaxed from parallel spins. With the two compared states relaxed and with the full k-points, this state lies 10.3 meV per Mn below parallel spins. The list leaves out further states, from +34 up.", "The Mn ions lie on a symmetry axis and, by a rough count from the net moment, may have their d level partly filled, and no run started from a Jahn–Teller distortion that alternates from ion to ion. So r²SCAN could have missed a gap that needs such a distortion, or an order of the orbitals or charges.", "It isn't a half-metal: the minority spin has a gap of 0.07 eV, but the Fermi level lies 0.18 eV above it."]}}